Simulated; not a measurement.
{"formula": "InSeI", "space_group": "P3m1", "property": "spin–orbit splittings at the band edges", "method": {"name": "r²SCAN with spin–orbit coupling", "program": "dft", "known_error": "In our tests on 11 semiconductors with no atom heavier than tellurium, r²SCAN's split-off energies were typically 5% under the measured ones (in Carrier and Wei, arXiv:cond-mat/0403409), while its gaps are usually too narrow, and its spin splittings have had only one test against measurement (Sakano et al., arXiv:1205.3005)."}, "notes": ["The bands, and so the gap, were made self-consistent with spin–orbit coupling, with no atom moved.", "Coordinates of k are in the reciprocal axes of the conventional cell.", "The remaining notes are on the crystal's structure and ground state.", "The gap in r²SCAN+rVV10 is typically 20 to 30% too narrow, by our tests.", "With spin–orbit coupling a gap in r²SCAN+rVV10 is usually too narrow, so it needn't be nearer the real one than the gap without."], "values": {"r²SCAN_gap_without_the_coupling_eV": 1.7, "r²SCAN_gap_with_the_coupling_eV": 1.52, "valence_top_at": "near k = (0.1, 0, 0.02)", "conduction_bottom_at": "near k = (0, 0.47, 0.38)", "valence_spin_splitting_meV": 44, "conduction_spin_splitting_meV": 8}, "structure": {"cell": {"a": 4.036, "c": 6.605}, "sites": [["In", "1a", 0, 0, 0], ["Se", "1b", "1/3", "2/3", 0.1966], ["I", "1c", "2/3", "1/3", 0.6937]], "relaxed_in": "r²SCAN+rVV10", "starting_structure": "a calculated one from the Alexandria database"}, "ground_state": {"method": "r²SCAN+rVV10", "program": "dft", "energy_above_hull_meV_per_atom": 0, "magnetic_order": "none"}, "notes_on_the_results": {"notes": ["Without the coupling, neither edge is a threefold level that lies clear of the other bands, so no split-off energy is given.", "Spins at the valence edge: the band's two branches lie 44 meV apart. The edge lies 0.176 Å⁻¹ from Γ, where time reversal makes them meet, and 63 meV higher than the band there. That is more than the splitting, so the edge has been moved by something else, and no linear coefficient describes it. Close to Γ the band's branches part by 2αk, with α of 0.43 eV Å across [0 0 1] and next to nothing along it, which doesn't count as the edge's.", "Spins at the conduction edge: the band's two branches lie 8.3 meV apart. The edge lies 0.129 Å⁻¹ from L, where time reversal makes them meet, and 27 meV lower than the band there. That is more than the splitting, so the edge has been moved by something else, and no linear coefficient describes it. Close to L the band's branches part by 2αk, with α of 0.28 eV Å along [0 1 0], 0.22 roughly along [2 1 1], and next to nothing at right angles to both, which doesn't count as the edge's."]}, "run_times": {"this_property": ["r²SCAN single point, 2 runs (3 atoms): 6 s (144 k-points) and 8 s (450 k-points) on 4 vCPUs (Intel Xeon).", "r²SCAN single point with band energies, 3 runs (3 atoms, 144 k-points): from 7 s (bands at 30 k-points) to 12 s (bands at 105 k-points) on 4 vCPUs (Intel Xeon), summing to 28 s.", "r²SCAN+SOC single point with band energies (3 atoms, 144 k-points, with a search for the band edges over many further k-points): 24 s on 4 vCPUs (Intel Xeon).", "Together these used 4.4 vCPU-minutes."]}}